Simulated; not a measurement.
{"formula": "BaCeAgSeS2", "space_group": "Cmcm", "property": "a calculation that gave no result", "of": {"calculation": "an absorption spectrum", "settings": {"gap": "HSE06", "wavelength": 589, "thickness": 500}}, "method": {"name": "an absorption spectrum, for the crystal as relaxed in r²SCAN+rVV10", "program": "dft"}, "notes": ["The remaining notes are on the crystal's structure and ground state.", "r²SCAN leaves the 4f electron of trivalent Ce at the Fermi level, which can make an insulator a metal. A partly filled 4f shell has several states in r²SCAN, and a calculation can end in one that is up to 0.1 eV per atom above the lowest.", "Beside the open 4f shell of trivalent Ce, Eu or Yb, the gap in r²SCAN+rVV10 usually opens at the 4f levels, and was 4 to 8 times too narrow in our tests on five oxides.", "r²SCAN+rVV10 can choose the wrong magnetic order, or give one to a crystal that really has none."], "caution": "The crystal's structure or ground state is in some doubt; see the notes after the results.", "structure": {"cell": {"a": 4.243, "b": 13.901, "c": 10.892}, "sites": [["Ag", "4c", 0, 0.4722, 0.25], ["Ba", "4c", 0, 0.7587, 0.25], ["Ce", "4a", 0, 0, 0], ["Se", "4c", 0, 0.0864, 0.25], ["S", "8f", 0, 0.3666, 0.0623]], "relaxed_in": "r²SCAN+rVV10", "starting_structure": "a calculated one from the Open Quantum Materials Database"}, "ground_state": {"method": "r²SCAN+rVV10", "program": "dft", "energy_above_hull_meV_per_atom": 12, "magnetic_order": "antiferromagnetic", "kind_of_order_is_decided_in_this_method": false}, "notes_on_the_results": {"notes": ["The electrons settled in another state when the spectrum was calculated.", "The remaining notes are on the crystal's structure and ground state.", "The magnetic order is undecided, since the states that were compared may fill their orbitals differently."]}, "run_times": {"this_calculation": ["r²SCAN+rVV10 single point with independent-particle optics (12 atoms, 144 k-points, 1 k-point for the optics, 53 empty bands, spin-polarised): 8.8 min on 16 vCPUs (Intel Xeon)."]}}